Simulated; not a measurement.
{"formula": "RuPt2Sn4", "space_group": "R-3m", "property": "Mössbauer parameters", "of": {"nucleus": "119Sn"}, "method": {"name": "r²SCAN", "program": "dft", "known_error": "In our tests its isomer shifts missed 27 measured ones by 0.12 mm/s on average, and its splittings were typically a quarter off, and too large for tin(II)."}, "notes": ["The parameters are for atoms at rest. Velocities are for the γ ray of 23.87 keV. The splitting has the sign of eQVzz, for the excited level's tabulated quadrupole moment Q of −132 mb (Stone, IAEA, INDC(NDS)-0833, 2021). A site's number counts its element's sites in the structure's order.", "The isomer shift is against CaSnO₃ or SnO₂, from the density at the nucleus by a straight line that is fitted to the measured shifts of 27 sites. How well it ranks similar crystals hasn't been tested.", "Spin–orbit coupling is left out, which can move the gradients at and beside Pt and Sn. In our tests it moved some heavy elements' by next to nothing, and Bi's in Bi₂Se₃ by over half."], "values": {"sites": {"Sn1": {"isomer_shift_mm_per_s": 1.98, "quadrupole_splitting_mm_per_s": -0.51, "Vzz_1e21_V_per_m2": 6.2, "asymmetry": 0, "Vzz_axis": "along c (towards a neighbouring Pt)"}, "Sn2": {"isomer_shift_mm_per_s": 1.81, "quadrupole_splitting_mm_per_s": -1.05, "Vzz_1e21_V_per_m2": 12.6, "asymmetry": 0, "Vzz_axis": "along c"}}, "mean_isomer_shift_mm_per_s": 1.9}, "structure": {"cell": {"a": 4.217, "c": 28.521}, "sites": [["Ru", "3a", 0, 0, 0], ["Pt", "6c", 0, 0, 0.0965], ["Sn", "6c", 0, 0, 0.1996], ["Sn", "6c", 0, 0, 0.3763]], "relaxed_in": "r²SCAN", "starting_structure": "a calculated one from the Alexandria database"}, "ground_state": {"method": "r²SCAN", "program": "dft", "energy_above_hull_meV_per_atom": 86, "magnetic_order": "none"}, "notes_on_the_results": {"notes": ["By Löwdin's projections, Sn1's valence shell holds 1.47 s and 2.49 p electrons, of which the p orbital along the axis of Vzz holds 0.82 electrons, and the two across it 0.84 each on average; Sn2's valence shell holds 1.44 s and 2.52 p electrons, of which the p orbital along the axis of Vzz holds 0.76 electrons, and the two across it 0.88 each on average. These counts move charge from anions to cations, so they compare only between sites with like neighbours, and to about 0.03 electron. In our tests an imbalance of under 0.2 electron followed the gradient poorly. In a few test crystals an s electron was worth about +3.6 mm/s of shift, and a p electron −0.4."]}, "run_times": {"this_property": ["r²SCAN single point with electric field gradients (7 atoms, 3,267 k-points): 12 s on 16 vCPUs (AMD EPYC).", "r²SCAN single point with electric field gradients (7 atoms, 1,350 k-points): 31 s on 4 vCPUs (Intel Xeon).", "r²SCAN single point (7 atoms, 722 k-points): 34 s on 4 vCPUs (Intel Xeon).", "Together these used 7.5 vCPU-minutes."]}}